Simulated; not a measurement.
{"formula": "Li(O2)4", "space_group": "R-3m", "property": "magnetocrystalline anisotropy and orbital moments", "method": {"name": "r²SCAN with spin–orbit coupling, by second variation with a local stand-in for r²SCAN's exchange–correlation kernel in the spins' response", "program": "dft", "known_error": "Our tests hardly cover such a crystal, and so don't give its error."}, "notes": ["These values belong to the calculated collinear order, which may well not be the real one, and another order would have others.", "Orbital moments are means over a site's atoms, within atomic spheres, in second variation, and positive where parallel to the atom's spin.", "The finest k-mesh has 1,200 points, with 71 empty bands and a smearing of 0.05 eV.", "The anisotropy is for 0 K, and includes the dipolar energy. We haven't tested the orbital moments against measurements.", "The remaining notes are on the crystal's structure and ground state.", "r²SCAN can give a metal moments that are too large, or that the real one lacks, and can choose the wrong order."], "caution": "Some of these results are doubtful; see the notes after them.", "structure": {"cell": {"a": 5.764, "c": 11.387}, "sites": [["Li", "3a", 0, 0, 0], ["O", "6c", 0, 0, 0.4472], ["O", "18h", 0.1661, 0.8339, 0.7789]], "relaxed_in": "r²SCAN", "starting_structure": "a calculated one from the Alexandria database"}, "values": {"anisotropy_constant_MJ_per_m3": -0.29, "anisotropy_energy_meV_per_magnetic_atom": -0.025, "easy_plane_at_right_angles_to": "c", "direction_is_clear_of_the_known_error": false, "spin_magnetisation_T": 0.32, "orbital_moments_μB": {"spins along c": {"O2": 0.002}, "spins along [0.24 1 0]": {"O2": 0.001}}}, "ground_state": {"method": "r²SCAN", "program": "dft", "energy_above_hull_meV_per_atom": 56, "magnetic_order": "ferrimagnetic", "kind_of_order_is_decided_in_this_method": false}, "notes_on_the_results": {"notes": ["In the calculated order, spins are parallel out to 1.24 Å, and opposed in all of the O1–O2 pairs at 2.88 Å and in none of the O2–O2 pairs at 2.89 Å. An element's sites are numbered as they come in the structure. The real crystal's pattern can be another.", "These values may be far off, even in sign, since it is an insulator in which O's moment isn't that of a d shell.", "Spin–orbit coupling is added to the collinear state by second variation. In r²SCAN the spin moments within atomic spheres are O2 0.49, O1 −0.53 μB. Without spin–orbit coupling, and on a rough k-mesh, the gap is about 0.4 eV, though the ground state's bands touch or overlap between its points.", "The spins come out lying in the plane at right angles to c. Along c they cost 0.0248 meV per magnetic atom more, so K = −0.291 MJ/m³, to within about 0.003 from the k-points and their smearing. K is less than semilocal functionals usually miss by in an insulator, so which direction is easier isn't settled.", "In meV per magnetic atom, the energy along [0.24 1 0] less that along c is made of −0.0387 from spin–orbit coupling in second variation and +0.0138 from the dipolar fields of every atom's moment, an anion's too (without a sample's shape). Half the change in each element's spin–orbit energy is Li +0.0000, O −0.0386. That splits what two elements cause together equally between them, and would add up to the first part if second order were exact.", "The anisotropy field 2|K|/M would be 2.29 T, but no field, magnetic hardness or energy product is given as a value, since K's sign isn't settled.", "The remaining notes are on the crystal's structure and ground state.", "The crystal's relaxation began in space group P1 with 9 atoms in the primitive cell, and ended within 0.03 Å of the higher symmetry of space group R-3m.", "The magnetic order is undecided, since the lowest states are too close to rank with confidence.", "The crystal's O₂ or O₃ groups have unpaired electrons, which r²SCAN spreads into a band. The superoxides of K, Rb and Cs are really insulators (Kováčik et al., 2012, arXiv:1206.1423), and this crystal may well be one too."]}, "run_times": {"this_property": ["r²SCAN single point with force-theorem magnetic anisotropy, 2 runs (9 atoms, 150 k-points, spin-polarised): 29 s and 2.0 min (1,200-point k-mesh for the non-self-consistent bands) on 16 vCPUs (AMD EPYC).", "pymatgen, Ewald sums of magnetic dipoles: 1 s on 4 vCPUs (AMD EPYC).", "Together these used 40 vCPU-minutes."]}}